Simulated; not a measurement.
{"formula": "Ba2InZrSe5", "space_group": "Cmc2_1", "property": "relaxed structure and formation energy", "method": {"name": "r²SCAN+rVV10", "program": "dft"}, "notes": ["A learned potential took the relaxation's first steps, and DFT finished it. No distortion of lower symmetry was looked for, except any that an order of spins or orbitals brings, so the crystal may be unstable against one.", "The hull is built from a list of measured and predicted phases of these elements, in the same method. Most of those were relaxed by a learned potential and then loosely by DFT, which in a few left the potential's cell as it was.", "In our tests the cohesive energies of 22 transition metals missed by 0.4 eV per atom on average, and a compound carries its elements' errors in proportion.", "The states at the Fermi level are averaged over about 0.1 eV.", "A label such as Ba1 counts that element's sites, in the structure's order.", "The formation energy is relative to bcc Ba, fcc In, ω-Zr (lower in r²SCAN+rVV10 than its usual form) and trigonal Se.", "Our list of phases has no other structure of this formula, so none was compared.", "r²SCAN+rVV10 can give a metal moments that are too large, or that the real one lacks, and can choose the wrong order."], "values": {"formation_energy_eV_per_atom": -1.7, "energy_above_hull_meV_per_atom": 77, "cohesive_energy_eV_per_atom": 4.65, "band_gap_eV": 0.0, "states_at_fermi_level_per_eV_per_atom": 0.21, "unenhanced_sommerfeld_coefficient_mJ_per_K2_per_mol_of_atoms": 0.5, "density_g_per_cm3": 5.62, "volume_Å3_per_atom": 28.74, "magnetic_order": "antiferromagnetic", "kind_of_order_is_decided_in_this_method": true, "net_moment_μB_per_formula_unit": 0.0, "dimensions_of_bonding": 3, "is_polar": true, "nearest_neighbours_Å": {"In–Se": 2.52, "Zr–Se": 2.6, "Ba–Se": 3.23}, "neighbours": {"Ba1": "8 Se at 3.23 to 3.63 Å", "Ba2": "8 Se at 3.24 to 3.65 Å", "In": "4 Se (1 at 2.52, 2 at 2.60 and 1 at 2.72 Å) [InSe₄, with angles of 95, 99, 109 and 123°]", "Zr": "6 Se at 2.60 to 2.99 Å [ZrSe₆ octahedron, uneven bonds, angles 81 to 101°]", "Se1": "2 In at 2.60 Å (109° apart), 1 Zr at 2.99 Å and 2 Ba at 3.63 and 3.65 Å", "Se2": "2 Zr at 2.74 Å (101° apart) and 3 Ba (1 at 3.23 and 2 at 3.24 Å)", "Se3": "1 In at 2.72 Å, 2 Zr at 2.88 Å and 3 Ba (1 at 3.33 and 2 at 3.49 Å)", "Se4": "1 Zr at 2.60 Å and 4 Ba (2 at 3.29 and 2 at 3.35 Å)", "Se5": "1 In at 2.52 Å and 4 Ba (2 at 3.27 and 2 at 3.31 Å)"}, "shortest_distances_of_other_pairs_Å": {"In–Zr": 3.83}, "lowest_mixture_of_other_formulas": [{"formula": "BaZrSe3", "space_group": "Pnma", "share_of_atoms": 0.494, "formation_energy_eV_per_atom": -1.963, "structure_is_from": "the Materials Project"}, {"formula": "Ba2In2Se5", "space_group": "Pbca", "share_of_atoms": 0.333, "formation_energy_eV_per_atom": -1.519, "structure_is_from": "the Materials Project"}, {"formula": "Ba4ZrSe6", "space_group": "R-3c", "share_of_atoms": 0.136, "formation_energy_eV_per_atom": -2.215, "structure_is_by_analogy": true}, {"formula": "In", "share_of_atoms": 0.037}], "energy_above_that_mixture_meV_per_atom": 77}, "structure": {"cell": {"a": 4.243, "b": 18.509, "c": 13.175}, "sites": [["Ba", "4a", 0, 0.1178, 0], ["Ba", "4a", 0, 0.1388, 0.3823], ["In", "4a", 0, 0.4507, 0.2464], ["Zr", "4a", 0, 0.2133, 0.6711], ["Se", "4a", 0, 0.0541, 0.6324], ["Se", "4a", 0, 0.2898, 0.039], ["Se", "4a", 0, 0.3121, 0.3142], ["Se", "4a", 0, 0.3536, 0.6861], ["Se", "4a", 0, 0.4929, 0.9206]], "relaxed_in": "r²SCAN+rVV10", "before_relaxation": {"source": "a calculated one from the Alexandria database", "space_group": "Cmc2_1", "cell": {"a": 4.272, "b": 18.818, "c": 13.423}, "sites": [["Ba", "4a", 0, 0.1178, 0], ["Ba", "4a", 0, 0.1369, 0.3784], ["In", "4a", 0, 0.45, 0.2437], ["Zr", "4a", 0, 0.2131, 0.6674], ["Se", "4a", 0, 0.0596, 0.6288], ["Se", "4a", 0, 0.2887, 0.0353], ["Se", "4a", 0, 0.3095, 0.3079], ["Se", "4a", 0, 0.3527, 0.6846], ["Se", "4a", 0, 0.4944, 0.9193]]}}, "notes_on_the_results": {"notes": ["Through its 8 Se, Ba1 shares faces with 3 Ba, edges with 3 Ba, 2 In and 3 Zr, and corners with 4 Ba, 2 In and 3 Zr. Through its 8 Se, Ba2 shares faces with 3 Ba and 1 Zr, edges with 3 Ba and 2 Zr, and corners with 4 Ba, 5 In and 2 Zr. Through its 4 Se, In shares edges with 2 Ba and 2 Zr, and corners with 7 Ba and 2 In (In–Se–In 109°). Through its 6 Se, Zr shares a face with 1 Ba, edges with 5 Ba, 2 In and 2 Zr, and corners with 5 Ba.", "It has no gap, as the valence and conduction bands overlap, by at least 0.25 eV."], "on_the_method": {"known_error": "On compounds with a large volume per atom in our tests, it missed measured formation enthalpies by 0.06 eV per atom and volumes by 1.7% on average. Its competing phases and elements may have used any of our builds. Put on one zero, their energies agreed within 0.13 meV per atom in nine of ten, but about one magnetic run in fifty ended in another state."}}, "run_times": {"relaxation_and_ground_state": ["The learned potential PET-MAD, first guess at the structure, which DFT may not use (18 atoms): 14 s on 4 vCPUs (AMD EPYC).", "r²SCAN+rVV10 single point (18 atoms, 20 k-points, spin-polarised): 55 s on 4 vCPUs (AMD EPYC).", "r²SCAN+rVV10 single point, 13 runs: from 16 s (18 atoms, 120 k-points, light settings) to 85 s (36 atoms, 72 k-points, spin-polarised, light settings) on 16 vCPUs (AMD EPYC), summing to 12 min.", "r²SCAN+rVV10 relaxation, 2 runs (spin-polarised, 6 steps): 88 s (18 atoms, 80 k-points) and 2.0 min (36 atoms, 40 k-points) on 16 vCPUs (AMD EPYC).", "r²SCAN+rVV10 single point with band energies, 2 runs (36 atoms, 84 k-points, spin-polarised): 2.2 min (bands at 16 k-points) and 5.8 min (bands at 95 k-points) on 16 vCPUs (AMD EPYC).", "Together these used 6.3 vCPU-hours."]}}